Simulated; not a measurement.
{"property": "core-level binding energies and their shifts (XPS)", "surface": "Si(100)-(2×1), with one OH and one H on each dimer, and every OH on the same side of the row", "species": "Cl2 (chlorine), after a reaction on the surface. It is split into 2 × Cl (bonded to the surface's Si). Within the adsorbate 1 Cl–Cl bond opened. Within the slab 1 Si–Si bond opened.", "structure_from": "r²SCAN+rVV10 in our DFT code relaxed it, after a search with a learned potential. That search was for the whole adsorbate and met this product on the way, so other products may lie lower, and the barrier to it wasn't calculated. In that functional it lies at -3.82 eV from the clean slab and the free adsorbate.", "series": ["Core levels of the products of the adsorption of the halogens on Si(100)-(2×1), with one OH and one H on each dimer, and every OH on the same side of the row, changing the halogen", "Core levels of the products of the adsorption of chlorinating gases on Si(100)-(2×1), with one OH and one H on each dimer, and every OH on the same side of the row, changing the gas", "Core levels of the products of the adsorption of Cl2 on the hydroxylated (100) faces of Si and Ge, changing the share of Ge", "Core levels of the products of the adsorption of Cl2 on Si(100), changing how the surface is ended"], "slab": "The slab was cut from the bulk crystal, with 7 atomic layers and an H-capped back. The lowest 2 layers and their H are held. The best arrangements from annealing with the learned potential PET-MAD-S were at most 0.01 eV lower in DFT. Here its cell has 56 Si, 24 H, 4 O and 2 Cl in all, on 1.18 nm², which makes 0.85 of the added species per nm². The clean face is metastable, as a rearranged form of a slab of 84 atoms lies about 0.8 eV lower in r²SCAN+rVV10.", "definition": "A binding energy is the energy that takes one electron out of that atom's core shell, with the other electrons relaxed and the nuclei held, as in the main line of an X-ray photoelectron spectrum (XPS). It counts from the clean face's vacuum level, with the substrate's own lines held where they are on the clean face, as spectra are aligned in practice. A measured spectrum counts from the sample's Fermi level, and so lies several eV lower, so it's the distances between the lines here, the substrate's included, that compare with one. A shift is this line less the other, so that a positive one is a higher binding energy. Its initial-state part is the change in the depth of the shell's Kohn–Sham level without a hole, and its final-state part is the rest, which is negative where the hole is better screened. Satellites, multiplets and vibrations are left out.", "method": "Plane-wave PAW DFT in VASP 6.6.1, in r²SCAN, HSE06 and PBEsol, all on that one structure, with a cutoff of 450 eV, real-space projectors, Gaussian smearing of 0.05 eV, a shifted 2×2 mesh, and the Coulomb kernel cut off across the vacuum. The PAW files are Si_GW, H, O and Cl_GW. Each energy is the difference of two self-consistent total energies, with and without the hole (ΔSCF). The hole is spherical and has no spin, and the rest of the core is frozen. The runs have no spin. The electron leaves the slab. Our own classical correction turns the thin slab, with a hole in every cell, into a thick solid with one hole. It treats the hole as a charge in a layered dielectric (after Komsa and Pasquarello, Phys. Rev. Lett. 110, 095505, 2013), whose permittivity is the slab's own answer to a field in r²SCAN. With a hole the bands' fillings are held, with few or no empty bands, so VASP's warnings of too few bands and of their order are expected. The energy is minimised until a step gains under 3 meV, or for at most 16 steps (twice, if those still gain over 30), in PBEsol from the ground state's orbitals, and then in each other functional from the last one's. That aims at the state which grows out of the ground state, though where the hole pulls an empty level down, electrons can drift into it. HSE06 took one point of that mesh, plus r²SCAN's change from there to the whole mesh. Charges are Bader's, from critic2, and count the hole's own. They're only a rough guide to a shift, since a hole makes its atom's basin swell, and the border between two atoms of one element moves easily. So a species' gain of Bader electrons overstates what the hole draws from the slab, most of all where its atom is bonded to the surface. A bond here is a distance within about 0.4 Å of the sum of two covalent radii.", "scale": "The calculation gives only differences, so each functional is made to match one measured line of each element, which no shift depends on: Cl 2p3/2 at 207.39 eV in HCl gas (as given by Beach, 1985); Si 2p3/2 at 107.1 eV in SiH4 gas (our estimate from the 107.3 eV that Ozaki et al., 2016 give for Si 2p, which we take for the doublet's centre).", "known_errors": "Our lab check was on bare and ended faces of Si, Ge, diamond and SiC, small organic molecules on Si and Ge, and bare III–V faces. r²SCAN missed 31 measured shifts between two lines of one element in one sample by 0.12 eV on average, or 25% of their mean size (HSE06 by 0.12 eV and PBEsol by 0.14 eV), and by 0.6 at most, and had the right sign in 24 of the 25 of 0.2 eV or more. It missed 6 distances between lines of unlike elements by 0.17 eV on average, or 0.06% (HSE06 by 0.16 eV and PBEsol by 0.24 eV), and by 0.3 at most. In a change of those from one species or surface to another it missed by 0.23 eV, or 25% of the changes' mean size. That met our own marks. On the molecules by which we chose the PAW files, r²SCAN's shifts differed on average from those of all-electron PySCF, whose whole core relaxes, by 0.09 eV for Cl (3%; 7 molecules; 0.03 eV in the final-state part alone) and 0.18 eV for Si (7%; 6 molecules; 0.11 eV in the final-state part alone). In tests on a few insulators and semiconductors, a line moved by 0.03 eV on average and 0.16 at most with the holes twice as far apart, at the same coverage (21 holes, in PBEsol); by 0.03 eV on average and 0.10 at most with a thicker slab (9 holes, in PBEsol); by 0.01 eV on average and 0.08 at most with a finer k-mesh (15 holes, in PBEsol); by 0.03 eV on average and 0.13 at most with a cutoff of 600 eV and exact projectors (9 holes, in r²SCAN). No shift of a surface species from a free molecule was checked against measurements, and such a one also has the error of the face's vacuum level. The lines are for this coverage, and include the field of the species in the other cells. In three PBEsol tests outside metals, a quarter of the coverage moved a line by 0.14 to 0.37 eV, or 14 to 27% of the species' change to the vacuum level. A line also depends on its structure: bonds 0.02 Å shorter moved one molecule's Hf 4f by 0.22 eV.", "substrate": {"about": "Its own lines are of a hole on one atom near the clean slab's middle, which is only 6 Å under its outermost atoms, moved by their initial-state shifts to the mean of that element's atoms there.", "binding_energy_eV": {"Si 2p3/2": {"r²SCAN": 103.57, "HSE06": 103.68, "PBEsol": 103.71}}, "standard_deviation_of_those_atoms'_levels_in_r²SCAN_eV": {"Si": 0.15}, "electronic_permittivity_in_the_slab's_middle_in_r²SCAN": 11.4, "change_of_the_vacuum_level_from_the_clean_face's_in_r²SCAN_eV": 0.3}, "lines": [{"line": "Cl 2p3/2", "atom": "Cl1", "which_is": "Cl, bonded to Si of the surface", "atoms_like_it_with_itself": 2, "bond_lengths_ang": {"surface Si": [2.08]}, "height_over_the_clean_face's_outermost_heavy_atom_ang": -0.1, "binding_energy_eV": {"r²SCAN": 203.8, "HSE06": 203.79, "PBEsol": 203.74}, "shifts": [{"from": "free Cl2's Cl bonded to Cl", "eV": {"r²SCAN": -4.12, "HSE06": -4.11, "PBEsol": -4.17}, "initial-state_part_in_r²SCAN_eV": -1.68, "final-state_part_in_r²SCAN_eV": -2.44}], "in_r²SCAN": {"bader_charge_without_and_with_the_hole_e": [-0.77, -0.03], "species'_gain_of_bader_electrons_with_the_hole": 0.24, "correction_for_the_hole's_images_already_included_eV": 2.57}}, {"line": "Si 2p3/2", "atom": "Si2", "which_is": "surface Si bonded to H and 2 Si, and to Cl of the species", "atoms_like_it_with_itself": 1, "bond_lengths_ang": {"H": [1.49], "Si": [2.35, 2.35], "species Cl": [2.09]}, "height_over_the_clean_face's_outermost_heavy_atom_ang": -1.5, "binding_energy_eV": {"r²SCAN": 104.73, "HSE06": 104.84, "PBEsol": 104.72}, "shifts": [{"from": "the substrate's own line", "eV": {"r²SCAN": 1.16, "HSE06": 1.16, "PBEsol": 1.01}, "initial-state_part_in_r²SCAN_eV": 0.75, "final-state_part_in_r²SCAN_eV": 0.41}], "in_r²SCAN": {"bader_charge_without_and_with_the_hole_e": [1.2, 0.2], "correction_for_the_hole's_images_already_included_eV": 2.38}}, {"line": "Si 2p3/2", "atom": "Si3", "which_is": "surface Si bonded to O and 2 Si, and to Cl of the species", "atoms_like_it_with_itself": 1, "bond_lengths_ang": {"O": [1.65], "Si": [2.33, 2.35], "species Cl": [2.08]}, "height_over_the_clean_face's_outermost_heavy_atom_ang": -1.5, "binding_energy_eV": {"r²SCAN": 105.42, "HSE06": 105.52, "PBEsol": 105.36}, "shifts": [{"from": "the substrate's own line", "eV": {"r²SCAN": 1.85, "HSE06": 1.84, "PBEsol": 1.65}, "initial-state_part_in_r²SCAN_eV": 1.21, "final-state_part_in_r²SCAN_eV": 0.64}], "in_r²SCAN": {"bader_charge_without_and_with_the_hole_e": [1.34, 0.59], "correction_for_the_hole's_images_already_included_eV": 2.39}}], "agreement_of_the_functionals": {"shifts_whose_sign_they_agree_on": 3, "shifts_whose_sign_they_disagree_on": 0, "their_mean_span": "0.14 eV, or 6% of the shifts' mean size"}, "clean_face's_top_atoms'_binding_energies_in_r²SCAN_eV": ["Si bonded to O and 3 Si, 1.5 Å deep: 104.55", "Si bonded to H and 3 Si, 1.5 Å deep: 103.77", "Si bonded to 4 Si, 2.8 Å deep: 103.48"], "structure": {"about": "In Å, with z along the outward normal. The atoms with lines are numbered, and the rest of the species and the slab's nearest atoms follow.", "cell_ang": [[10.872, 0.0, 0.0], [0.0, 10.872, 0.0], [0.0, 0.0, 22.0]], "atoms": ["Cl1 0.00 0.00 0.00", "Si2 4.06 -3.97 -1.49", "Si3 1.08 -1.05 -1.44", "Cl 4.07 -3.83 0.60", "H 5.10 -5.02 -1.66", "O 1.96 -2.18 -0.62", "H 2.49 -1.92 0.14", "Si -0.37 -2.34 -2.73", "Si 2.29 -4.99 -2.66", "Si 5.06 -2.21 -2.69", "Si 2.41 0.43 -2.67", "H -1.98 2.03 -0.06", "H 6.62 -5.75 0.45", "H -1.28 -3.18 0.58", "Si 6.46 -3.61 -3.99", "Si 3.68 -6.39 -3.99", "Si -2.26 2.33 -1.49"]}, "run_times": ["the ground state of a slab in VASP, in PBEsol and then r²SCAN, with its answer to a field (86 atoms): 335 s on 16 vCPUs (Intel Xeon).", "the ground state of a slab in VASP, in PBEsol and then r²SCAN and then HSE06 (86 atoms): 695 s on 16 vCPUs (AMD EPYC).", "a core hole of a slab in VASP, in PBEsol and then r²SCAN, 3 runs (86 atoms): 216 to 363 s each on 16 vCPUs (AMD EPYC).", "a core hole of a slab in VASP, in PBEsol and then r²SCAN and then HSE06, 3 runs (86 atoms): 345 to 418 s each on 16 vCPUs (AMD EPYC, Intel Xeon)."]}